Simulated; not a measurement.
{"formula": "Y2Si3O3N4", "space_group": "P-42_1m", "property": "electronic permittivity and Born charges", "method": {"name": "HSE06 perturbation theory, with the ions held, on the structure from r²SCAN", "program": "dft", "known_error": "In our tests of HSE06 on 19 crystals without moments, the electronic permittivity was typically 2% from the measured one, and at worst 35% too low."}, "notes": ["The indices and the reflectance, at normal incidence, hold well below the gap and above the vibrations, and the polarisability is by Clausius and Mossotti's relation. A single permittivity is a mean over directions, and the single index and the reflectance follow from the mean electronic permittivity. The principal indices are listed lowest first, and the birefringence is their spread.", "Tensors have x along a and y in the plane of a and b, and a Born tensor is that of the atom at its site's listed position, with a row for each direction of the field. An element's sites are numbered in the structure's order.", "The structure's stability wasn't tested in HSE06.", "The remaining notes are on the crystal's structure and ground state.", "The gap in r²SCAN is typically 20 to 30% too narrow, by our tests."], "caution": "Some of these results are doubtful; see the notes after them.", "values": {"electronic_permittivity": 4.01, "refractive_index": 2.0, "principal_refractive_indices": [2.001, 2.005, 2.005], "birefringence": 0.005, "reflectance_below_the_gap": 0.112, "electronic_polarisability_Å3_per_formula_unit": 16.9, "electronic_permittivity_tensor": [[4.02, 0, 0], [0, 4.02, 0], [0, 0, 4.0]], "born_charges_e": [{"site": "Y", "mean": 3.73, "tensor": [[3.71, 0.1, -0.33], [0.1, 3.71, -0.33], [-0.2, -0.2, 3.75]]}, {"site": "Si1", "mean": 3.33, "tensor": [[3.49, 0.15, 0], [-0.15, 3.49, 0], [0, 0, 3.01]]}, {"site": "Si2", "mean": 3.0, "tensor": [[2.97, -0.2, -0.02], [-0.2, 2.97, -0.02], [-0.06, -0.06, 3.06]]}, {"site": "O1", "mean": -2.25, "tensor": [[-2.46, 0.64, 0], [0.64, -2.46, 0], [0, 0, -1.81]]}, {"site": "O2", "mean": -2.17, "tensor": [[-1.91, -0.05, 0.07], [-0.05, -1.91, 0.07], [0.07, 0.07, -2.71]]}, {"site": "N", "mean": -2.55, "tensor": [[-2.63, -0.29, 0.25], [-0.44, -2.67, 0.26], [0.29, 0.35, -2.35]]}]}, "structure": {"cell": {"a": 7.591, "c": 4.903}, "sites": [["Y", "4e", 0.1702, 0.6702, 0.4965], ["Si", "2a", 0, 0, 0], ["Si", "4e", 0.3551, 0.8551, 0.0549], ["O", "2c", 0, 0.5, 0.8165], ["O", "4e", 0.3688, 0.8688, 0.7218], ["N", "8f", 0.0766, 0.1677, 0.7928]], "relaxed_in": "r²SCAN", "starting_structure": "a calculated one from the Materials Project"}, "ground_state": {"method": "r²SCAN", "program": "dft", "energy_above_hull_meV_per_atom": 26, "magnetic_order": "none"}, "notes_on_the_results": {"notes": ["Those differ slightly, which adds to the error of any difference between the runs, and can by itself fail a check.", "The field's k-mesh was a little too coarse. So HSE06's response is corrected by two thirds of the change that r²SCAN shows from that mesh to a converged one, since HSE06's electronic permittivity changed by about that share in our tests. Uncorrected, the mean electronic permittivity is 3.96."]}, "run_times": {"this_property": ["HSE06 single point (24 atoms, 8 k-points): 11 s on 16 vCPUs (Intel Xeon).", "HSE06 DFPT permittivity and Born charges with their ground state (24 atoms, 8 k-points): 3.1 min on 16 vCPUs (AMD EPYC).", "r²SCAN DFPT permittivity and Born charges with their ground state (24 atoms, 8 k-points): 83 s on 4 vCPUs (Intel Xeon 6975P-C).", "r²SCAN DFPT permittivity and Born charges with their ground state (24 atoms, 45 k-points, further k-points of its own for the field's response): 13 s on 16 vCPUs (AMD EPYC).", "Together these used 62 vCPU-minutes."]}}